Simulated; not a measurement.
{"formula": "Hf3Ge2", "space_group": "P4/mbm", "property": "the formation energy and the cohesive energy", "method": {"name": "the RPA on formation and cohesion, starting from the crystal as relaxed in r²SCAN", "program": "VASP 6.6.1", "as_run": ["VASP calculated the energy by the RPA, with exact exchange, on r²SCAN's orbitals, for the structure that r²SCAN relaxed, and moved no atom."], "by_quantity": ["formation energy, cohesive energy: RPA"], "in_general": "Exact exchange plus correlation in the random-phase approximation (RPA), on r²SCAN's orbitals, for the relaxed crystal, its elements and most free atoms, without vibrations. It takes metals and magnets. In our tests it missed 41 measured formation enthalpies by 0.05 eV per atom on average, and r²SCAN by 0.07. Twelve light insulators' cohesive energies were 0.1 to 0.4 eV per atom below the measurements in Goldzak et al. (2022). VASP gives the exchange and correlation energies. In a second check, our DFT code repeats them for the crystal and most elements, but no free atom. Our own scripts combine and extrapolate runs with several cutoffs, k-meshes, boxes and frozen cores.", "caveats": ["The error is judged from the changes with the k-mesh and from tests against a second program. The cohesive energy's error also has an allowance for the free atoms, which is largest, and partly a guess, for an open d shell. Both errors leave out the RPA's own error.", "The RPA's orbitals, r²SCAN's and not PBEsol's, were chosen here partly because they matched measured energies and volumes slightly better, in tests that may have included this crystal."]}, "notes": ["VASP calculated the energy by the RPA, with exact exchange, on r²SCAN's orbitals, for the structure that r²SCAN relaxed, and moved no atom.", "The exact exchange has a correction for the frozen outer core of Ge, from separate runs with and without those shells in the valence.", "The error is judged from the changes with the k-mesh and from tests against a second program. The cohesive energy's error also has an allowance for the free atoms, which is largest, and partly a guess, for an open d shell. Both errors leave out the RPA's own error. The calculations went as far as 45 k-points for Hf₃Ge₂, with reduced cutoffs on the finest mesh."], "values": {"formation_energy_by_the_RPA_in_eV_per_atom": -0.7, "cohesive_energy_by_the_RPA_in_eV_per_atom": 6.05}, "structure": {"cell": {"a": 7.115, "c": 3.703}, "sites": [["Hf", "2a", 0, 0, 0], ["Hf", "4h", 0.1698, 0.6698, 0.5], ["Ge", "4g", 0.3692, 0.8692, 0]], "relaxed_in": "r²SCAN", "starting_structure": "a calculated one from the Materials Project"}, "notes_on_the_results": {"notes": ["Formation energy by the RPA: −0.70 ± 0.03 eV per atom, from hcp Hf (space group P6_3/mmc) and Ge (space group Fd-3m), whose energies were found beforehand. Solid Hf and Ge are as r²SCAN+rVV10 relaxed them.", "r²SCAN itself gives a formation energy of −0.759 eV per atom.", "Cohesive energy by the RPA: 6.05 ± 0.16 eV per atom, from free atoms, without zero-point motion. For comparison, it gives 6.3 ± 0.3 for hcp Hf and 3.87 for Ge, in eV per atom.", "r²SCAN itself gives a cohesive energy of 6.13 eV per atom. On the same structure as the RPA, exact exchange alone gives 3.1 eV per atom. All of these leave out spin–orbit coupling, which lowers a free atom of Hf, whose shell is open. That alone would make a measured cohesive energy lower."], "on_the_method": {"uncertainty_of_the_calculation": {"formation energy": "0.03 eV per atom", "cohesive energy": "0.16 eV per atom"}}}, "run_times": {"this_calculation": ["Choice of k-meshes: 1 s on 4 vCPUs (AMD EPYC).", "VASP, r²SCAN ground state (10 atoms, 1,296 k-points): 7.3 min on 16 vCPUs (Intel Xeon).", "VASP, RPA@r²SCAN total energy with its ground state (10 atoms, 6 k-points, 460 eV cutoff, all bands, 307 eV response cutoff): 93 min on 32 vCPUs (AMD EPYC).", "VASP, EXX@r²SCAN energy with its ground state, 2 runs (10 atoms, 6 k-points): 61 to 97 s each on 16 vCPUs.", "VASP, RPA@r²SCAN total energy at reduced cutoffs with its ground state (10 atoms, 6 k-points, 380 eV cutoff, bands to 198 eV, 135 eV response cutoff): 4.0 min on 16 vCPUs (AMD EPYC).", "VASP, RPA@r²SCAN total energy at reduced cutoffs with its ground state, 2 runs (10 atoms, 380 eV cutoff, bands to 198 eV, 135 eV response cutoff): 22 min (20 k-points) and 44 min (45 k-points) on 32 vCPUs (AMD EPYC).", "Together these used 89 vCPU-hours."]}}